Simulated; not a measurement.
{"formula": "LaBO3", "space_group": "P2_1/m", "property": "Bader charges", "method": {"name": "r²SCAN, with Bader's analysis of the density", "program": "our DFT code", "known_error": "In our tests on over 100 crystals, our DFT code's and VASP's mean charges of an element differed by 0.01 e in the median, and by about 0.3 e at most, in perchlorates, where our DFT code's match a calculation with all the electrons."}, "notes": ["A Bader charge is not an oxidation state: in a salt it's usually smaller, and in an alloy it also counts how the atoms share the space.", "Our own script averages the atoms' charges, and gives any maximum of the density on a bond between two like atoms of a non-metal or metalloid to those atoms.", "The remaining notes are on the crystal's structure and ground state.", "A real form can lie above another if it is made at high pressure or temperature. DFT can also misrank two forms, as r²SCAN puts rutile above anatase, and hcp Co above bcc.", "The gap in r²SCAN is typically 20 to 30% too narrow, by our tests."], "values": {"mean_charges_e": {"La": 2.27, "B": 2.4, "O": -1.55}, "mean_basin_volumes_Å3": {"La": 18.1, "B": 1.7, "O": 14.9}}, "structure": {"cell": {"a": 4.188, "b": 5.09, "c": 6.339, "beta": 107.87}, "sites": [["La", "2e", 0.12, 0.25, 0.2756], ["B", "2e", 0.4974, 0.25, 0.753], ["O", "2e", 0.8264, 0.25, 0.8836], ["O", "4f", 0.3421, 0.0173, 0.6721]], "relaxed_in": "r²SCAN", "starting_structure": "a measured one from the Crystallography Open Database"}, "ground_state": {"method": "r²SCAN", "program": "our DFT code", "energy_above_hull_meV_per_atom": 16, "magnetic_order": "none"}, "notes_on_the_results": {"notes": ["The remaining notes are on the crystal's structure and ground state.", "The crystal lies 16 meV per atom above another structure of this formula, a measured one (COD 2208746) in space group Pnma."]}, "run_times": {"this_property": ["Our DFT code, r²SCAN single point with Bader charges (10 atoms, 270 k-points): 16 s on 4 vCPUs (AMD EPYC)."]}}